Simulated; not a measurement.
{"formula": "TlYCrCl6", "space_group": "C2", "property": "effective masses", "method": {"name": "r²SCAN+U+rVV10 without spin–orbit coupling or phonons, as the bare bands' conductivity masses, averaged over each edge's carriers at 300 K", "program": "The DFT code and BoltzTraP2 26.3.1"}, "notes": ["A carrier's mass is the harmonic mean over directions.", "The distance to the next band is the least at one k-point, among the states within 0.1 eV of the edge.", "A density-of-states mass is that of one band with both spins which would hold as many carriers.", "The moments are held in their order, which a real crystal may have lost at 300 K. Another order, even of nearly the same energy, can halve or double a heavy mass.", "Values are capped at 50 mₑ. A heavier mass is only rough, and the interpolation's noise can make it far too light.", "These masses can depend strongly on the U, and with the same U two codes differed by a quarter in one of our tests. Real carriers in such a crystal may hop as small polarons, which are left out.", "Coordinates of k are in the reciprocal axes of the conventional cell.", "The remaining notes are on the crystal's structure and ground state.", "In our tests on five chlorides and bromides, the gap in r²SCAN with a U was up to 1.5 eV too narrow.", "r²SCAN+U+rVV10 can choose the wrong magnetic order, or give one to a crystal that really has none."], "caution": "Some of these results are doubtful; see the notes after them.", "values": {"electron_mass_mₑ": 7.9, "electron_masses_by_direction_mₑ": {"at 7° from [101]": 3.4, "along b": 16, "at 6° from [10−1]": "over 50"}, "electron_density_of_states_mass_mₑ": 9.9, "effective_density_of_conduction_states_at_300_K_per_cm3": 7.9e+20, "conduction_bottom_at": "near k = (0.17, 0.2, −0.1)", "distance_to_the_next_conduction_band_of_its_spin_eV": 1.49, "distance_to_the_conduction_bottom_of_the_other_spin_eV": 1.35, "hole_mass_mₑ": 12, "hole_masses_by_direction_mₑ": {"at 4° from [10−1]": 4.9, "along b": 26, "at 3° from [101]": "over 50"}, "hole_density_of_states_mass_mₑ": 8.2, "effective_density_of_valence_states_at_300_K_per_cm3": 5.9e+20, "valence_top_at": "near k = (0.18, 0, −0.38)", "distance_to_the_next_valence_band_of_its_spin_eV": 0.89, "distance_to_the_valence_top_of_the_other_spin_eV": 1.58}, "structure": {"cell": {"a": 6.901, "b": 11.273, "c": 6.809, "beta": 93.08}, "sites": [["Tl", "2a", 0, 0, 0], ["Y", "2b", 0, 0.3317, 0.5], ["Cr", "2b", 0, 0.6718, 0.5], ["Cl", "4c", 0.1244, 0.5176, 0.716], ["Cl", "4c", 0.1773, 0.8191, 0.6965], ["Cl", "4c", 0.1878, 0.1922, 0.7442]], "relaxed_in": "r²SCAN+U+rVV10 (U = 1 eV on Cr)", "starting_structure": "a calculated one from the Alexandria database"}, "ground_state": {"method": "r²SCAN+U+rVV10", "program": "dft", "energy_above_hull_meV_per_atom": 43, "magnetic_order": "ferromagnetic", "kind_of_order_is_decided_in_this_method": false}, "notes_on_the_results": {"notes": ["Electrons, whose edge lies at a point near k = (0.17, 0.2, −0.1): 3.37 mₑ at 7° from [101], 15.7 along b and 51 at 6° from [10−1], with a harmonic mean of 7.89. Their density-of-states mass, that of one band with both spins which would hold as many carriers as all their valleys do, is 9.95 mₑ. At the edge's own wavevector, the next band of its spin lies 1.75 eV higher. Among the states within 0.1 eV of the edge, that vertical distance falls to about 1.49 eV. The other spin's edge lies about 1.35 eV higher.", "Holes, whose edge lies at a point near k = (0.18, 0, −0.38): 4.90 mₑ at 4° from [10−1], 25.7 along b and 91 at 3° from [101], with a harmonic mean of 11.8. Their density-of-states mass, that of one band with both spins which would hold as many carriers as all their valleys do, is 8.23 mₑ. At the edge's own wavevector, the next band of its spin lies 1.09 eV lower. Among the states within 0.1 eV of the edge, that vertical distance falls to about 0.89 eV. The other spin's edge lies about 1.58 eV lower.", "The gap of these bands, 1.62 eV, is well under HSE06's, 3.29, but HSE06 can overstate the gaps of such compounds, so either may be the nearer.", "The remaining notes are on the crystal's structure and ground state.", "The magnetic order is undecided, since the lowest states are too close to rank with confidence.", "The gap depends on the order: in r²SCAN+U+rVV10 and on the same k-points, another state, with opposed spins and no net moment, has a gap that is 0.09 eV wider."], "on_the_method": {"known_error": "We have no test on magnets or on bands as narrow as its electrons' and holes', whose masses depend strongly on the functional and the U, and whose real carriers often hop as small polarons."}}, "run_times": {"this_property": ["r²SCAN+U+rVV10 single point with band energies, 5 runs (9 atoms, 192 k-points, spin-polarised): from 15 s (bands at 63 k-points) to 55 s (bands at 320 k-points) on 16 vCPUs, summing to 2.9 min.", "BoltzTraP2, band interpolation and Boltzmann transport (9 atoms, 2 bands, 321 irreducible k-points): 4 s on 4 vCPUs (AMD EPYC).", "Together these used 47 vCPU-minutes."]}}